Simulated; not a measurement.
{"material": "amorphous SiO₂/largely crystalline HfO₂ with an oxide layer of 75% Li and 25% Eu", "family": "dipole layers between amorphous silica and largely crystalline hafnia", "design": {"dopant": "Li", "codopant": "Eu", "share": 25}, "added_cations_1e14_per_cm2": {"Eu": 1.81, "Li": 5.44}, "method": "Learned potentials made this structure. NEP89 quenched the two films, and PET-MAD relaxed them, and then, with every mass set to 25 u, melted the middle of the stack at 5000 K, held it at 3200 K for 4.5 ps, cooled it to 1400 K in 9 ps and then to 100 K, and relaxed it. r²SCAN in VASP at 420 eV (PAW, Γ point, dipole correction) then relaxed it for up to 12 steps, towards 0.12 eV/Å. Atoms tagged 0 stayed where the potentials put them, and those tagged 2 moved as one body. A threshold shift is the vacuum step of a blank, which is the same stack with a layer of HfO₂, less this stack's. The learned potential is poor for open 4f shells, so it melted Y in place of Eu, and only the DFT relaxation tells the two apart. There Eu is trivalent, with its 4f electrons held in the core, so their levels are left out of the gap. Our DFT code has no PAW file of Eu, Gd or Yb with 4f in the core, so VASP calculated these cells. The undoped ones are our DFT code's.", "check_against_measurements": "This method missed its check: for six elements, differences between mean shifts were 0.32 V off, where 0.25 was allowed and predicting no change gives 0.44. That supports a large change's direction, and not its size. The other quantities are unchecked. No measured shift was compared for Eu. No measured shift was compared for Li.", "limits": "There is no silicon channel, gate metal or fixed charge, and the layer was put at the interface by hand. The potentials have no explicit long-range electrostatics. PET-MAD's energies favour large dipoles more than r²SCAN's do, so it probably exaggerates differences between layers. The slab's free faces can set its gap. The melt's height is fixed by an assumed volume for each oxide, which the added thickness mostly repeats.", "note": "This is one small glass. Its step scatters from glass to glass by 0.6 to 1.2 V, depending on the layer, so only the mean of many is a prediction. A state's shares are of its weight inside VASP's PAW spheres, and another division would give other shares.", "zero_of_the_shifts": "The blank only adds HfO₂ to HfO₂, which should shift nothing, yet its vacuum step lies 0.26 ± 0.05 V from that of the stack with no layer, for an unknown cause. So the zero of these shifts is unsure by about that much, and those from the blank were mostly more negative than the measured ones.", "threshold_shift_of_all_cells_V": {"mean": -0.708, "standard_error": 0.075, "cells": 128, "mean_from_the_stack_with_no_layer": -0.443}, "r2SCAN": {"vacuum_step_hafnia_less_silica_eV": -0.119, "slab_gap_eV": 4.149, "highest_filled_state_shares": {"O": 0.92, "Si": 0.0, "Hf": 0.07, "Li": 0.0, "Eu": 0.01}, "lowest_empty_state_shares": {"O": 0.26, "Si": 0.05, "Hf": 0.63, "Li": 0.01, "Eu": 0.05}, "threshold_shift_V": -0.335, "largest_force_left_eV_per_angstrom": 0.106, "dopants": {"Eu": {"effective_coordination_number": 5.87, "oxygen_bond_angstrom": 2.346, "share_of_its_oxygens_on_Si": 0.38, "share_of_its_oxygens_on_Hf": 0.85}, "Li": {"effective_coordination_number": 3.49, "oxygen_bond_angstrom": 2.011, "share_of_its_oxygens_on_Si": 0.58, "share_of_its_oxygens_on_Hf": 0.47}}, "Si_O_Si_bridges": 43, "oxygens_on_one_Si": 11, "O_O_bonds": 0}, "structure_from_the_learned_potentials": {"cell_angstrom": [10.5, 10.5, 28.0], "elements": "O O Si Si Si O O O Si O O Si O O Si O Si O Si Si O O O O O Si O Si O O O O Si O Si Si O O Si O O O O Si O O O O O O Si O O Si O O O O O O Si O Si O Si Si O O O Si Si O O O O O O O Hf O O Hf O Hf O Hf Hf O Hf O Hf Hf O O Hf O O O Hf O O O O O O Hf O O Hf O O Hf O O Hf O Hf O Hf O Hf Hf Hf O Hf O Hf O O O Hf O O O O O O O O O Hf O O Hf O Li O O Eu Li Li Li Li Eu Li O O O", "tags": "11100011100110011011101000011110000000100010011110101111001111101011100022111121112122111221121122212221122111211111211112212211121212112211111211111111111111", "positions_angstrom": [[6.162, 1.673, 11.068], [1.979, 10.472, 10.495], [7.632, 9.833, 12.055], [5.177, 0.056, 7.042], [10.236, 8.836, 7.427], [8.065, 0.122, 8.741], [0.079, 9.317, 14.651], [3.026, 8.102, 11.283], [3.23, 3.06, 14.123], [1.141, 4.42, 7.821], [4.697, 5.555, 5.861], [0.297, 2.81, 13.606], [5.083, 0.576, 15.993], [2.021, 5.082, 5.456], [1.091, 3.98, 6.255], [10.116, 6.423, 11.766], [5.569, 2.897, 11.933], [6.965, 6.523, 7.004], [9.36, 10.433, 9.724], [4.765, 4.924, 9.609], [0.967, 6.225, 9.552], [5.476, 10.496, 8.605], [8.612, 6.554, 9.516], [4.266, 1.364, 6.642], [8.49, 2.088, 7.012], [3.159, 6.142, 5.987], [2.283, 10.496, 5.671], [5.354, 0.448, 10.251], [9.646, 6.899, 16.953], [1.645, 2.602, 10.394], [4.671, 6.502, 10.012], [9.384, 10.019, 6.632], [2.674, 8.983, 6.185], [4.204, 9.258, 6.762], [2.622, 1.268, 6.655], [8.585, 3.684, 6.668], [8.774, 4.814, 7.848], [2.877, 6.382, 7.574], [2.492, 1.319, 9.748], [6.706, 0.15, 6.435], [2.934, 7.616, 5.303], [1.292, 8.655, 7.016], [7.744, 8.32, 12.799], [8.154, 0.487, 7.163], [1.854, 2.555, 6.076], [6.561, 3.132, 13.19], [3.161, 4.591, 9.505], [3.281, 5.894, 12.492], [9.972, 1.456, 9.73], [9.471, 7.399, 7.235], [6.593, 7.283, 13.373], [7.084, 4.106, 6.077], [5.591, 7.227, 12.073], [0.008, 2.712, 10.587], [5.373, 4.149, 10.884], [4.399, 10.226, 11.395], [10.009, 3.853, 5.822], [5.543, 4.683, 8.225], [6.604, 9.735, 10.793], [7.48, 0.333, 13.299], [9.995, 5.878, 10.296], [2.312, 9.985, 13.005], [2.909, 9.698, 11.572], [2.164, 1.002, 8.214], [4.08, 6.903, 11.532], [2.068, 5.464, 8.637], [9.965, 4.199, 10.252], [4.048, 1.638, 9.897], [3.041, 1.685, 14.932], [8.352, 6.4, 7.867], [6.032, 5.204, 6.751], [10.206, 9.215, 9.008], [9.405, 3.282, 21.053], [1.899, 10.143, 20.434], [9.807, 4.023, 14.167], [7.322, 5.889, 13.752], [9.071, 10.014, 11.264], [0.891, 6.436, 14.335], [3.342, 8.543, 20.882], [4.375, 6.587, 16.827], [7.802, 4.243, 18.944], [8.571, 8.634, 17.443], [9.983, 8.626, 22.697], [5.918, 3.647, 19.729], [1.93, 1.548, 22.359], [3.11, 1.506, 20.696], [3.537, 1.287, 17.17], [5.02, 5.608, 19.791], [7.808, 4.079, 14.435], [4.159, 3.325, 20.848], [8.716, 1.364, 20.848], [0.505, 0.067, 18.584], [0.237, 8.569, 18.516], [6.84, 4.699, 21.593], [5.95, 10.368, 19.744], [1.72, 5.913, 16.739], [9.796, 6.976, 20.811], [7.242, 7.69, 22.624], [5.967, 6.563, 21.672], [2.582, 3.07, 17.108], [9.91, 10.118, 20.557], [1.534, 3.498, 20.559], [2.01, 8.594, 22.512], [6.926, 1.852, 19.883], [7.859, 2.28, 15.684], [0.656, 6.869, 22.272], [1.753, 6.758, 20.574], [7.443, 9.431, 15.923], [3.79, 4.694, 17.122], [2.624, 4.955, 18.84], [1.922, 4.974, 22.582], [8.596, 3.048, 17.441], [10.465, 5.177, 19.08], [5.569, 7.746, 14.52], [10.444, 5.523, 15.811], [3.28, 8.879, 15.368], [8.749, 5.186, 20.813], [4.526, 1.281, 18.948], [1.114, 3.478, 18.55], [0.319, 1.513, 14.533], [1.146, 6.802, 18.59], [3.053, 5.119, 20.873], [0.542, 3.331, 22.253], [7.752, 9.285, 19.099], [8.412, 8.486, 21.219], [9.925, 1.366, 22.54], [5.414, 9.126, 16.044], [10.415, 3.598, 16.866], [9.558, 10.468, 17.144], [7.409, 10.28, 21.216], [1.776, 10.255, 14.861], [9.946, 5.157, 22.593], [8.247, 4.765, 16.251], [5.426, 8.334, 20.435], [7.454, 6.789, 20.197], [5.178, 9.335, 18.038], [3.971, 6.71, 21.934], [4.337, 10.467, 21.12], [3.749, 4.345, 15.022], [9.758, 1.914, 18.902], [5.288, 7.315, 18.582], [5.318, 3.685, 17.807], [1.918, 1.61, 18.995], [0.717, 10.216, 22.146], [3.185, 7.796, 18.996], [6.445, 7.862, 10.402], [6.882, 7.358, 17.405], [1.773, 3.506, 13.435], [3.061, 6.794, 14.831], [6.261, 1.338, 14.55], [10.003, 7.724, 13.202], [2.853, 3.805, 11.467], [1.237, 5.975, 12.562], [8.974, 0.252, 14.973], [7.934, 5.861, 17.713], [4.099, 2.821, 12.716], [10.195, 2.443, 12.155], [1.927, 0.103, 16.981]]}, "structure_after_r2SCAN": {"cell_angstrom": [10.5, 10.5, 28.0], "elements": "O O Si Si Si O O O Si O O Si O O Si O Si O Si Si O O O O O Si O Si O O O O Si O Si Si O O Si O O O O Si O O O O O O Si O O Si O O O O O O Si O Si O Si Si O O O Si Si O O O O O O O Hf O O Hf O Hf O Hf Hf O Hf O Hf Hf O O Hf O O O Hf O O O O O O Hf O O Hf O O Hf O O Hf O Hf O Hf O Hf Hf Hf O Hf O Hf O O O Hf O O O O O O O O O Hf O O Hf O Li O O Eu Li Li Li Li Eu Li O O O", "tags": "11100011100110011011101000011110000000100010011110101111001111101011100022111121112122111221121122212221122111211111211112212211121212112211111211111111111111", "positions_angstrom": [[6.221, 1.7, 10.992], [2.004, 10.525, 10.521], [7.597, 9.832, 12.02], [5.177, 0.056, 7.042], [10.236, 8.836, 7.427], [8.065, 0.122, 8.741], [0.152, 9.286, 14.591], [3.153, 8.15, 11.106], [3.285, 3.026, 14.058], [1.141, 4.42, 7.821], [4.697, 5.555, 5.861], [0.351, 2.805, 13.549], [5.16, 0.645, 15.954], [2.021, 5.082, 5.456], [1.091, 3.98, 6.255], [10.13, 6.424, 11.76], [5.629, 2.901, 11.896], [6.965, 6.523, 7.004], [9.368, 10.448, 9.716], [4.786, 4.929, 9.605], [0.956, 6.236, 9.525], [5.476, 10.496, 8.605], [8.606, 6.559, 9.514], [4.266, 1.364, 6.642], [8.49, 2.088, 7.012], [3.159, 6.142, 5.987], [2.283, 10.496, 5.671], [5.37, 0.467, 10.238], [9.743, 6.888, 16.871], [1.663, 2.642, 10.352], [4.762, 6.515, 9.946], [9.384, 10.019, 6.632], [2.674, 8.983, 6.185], [4.204, 9.258, 6.762], [2.622, 1.268, 6.655], [8.585, 3.684, 6.668], [8.774, 4.814, 7.848], [2.877, 6.382, 7.574], [2.515, 1.353, 9.74], [6.706, 0.15, 6.435], [2.934, 7.616, 5.303], [1.292, 8.655, 7.016], [7.751, 8.338, 12.769], [8.154, 0.487, 7.163], [1.854, 2.555, 6.076], [6.62, 3.154, 13.148], [3.174, 4.628, 9.516], [3.281, 5.911, 12.364], [9.991, 1.466, 9.685], [9.471, 7.399, 7.235], [6.622, 7.286, 13.348], [7.084, 4.106, 6.077], [5.629, 7.194, 12.041], [0.024, 2.724, 10.546], [5.414, 4.167, 10.869], [4.416, 10.344, 11.451], [10.009, 3.853, 5.822], [5.543, 4.683, 8.225], [6.573, 9.712, 10.756], [7.392, 0.34, 13.246], [9.998, 5.887, 10.291], [2.337, 9.794, 12.99], [2.96, 9.703, 11.544], [2.164, 1.002, 8.214], [4.134, 6.919, 11.446], [2.068, 5.464, 8.637], [9.962, 4.207, 10.225], [4.074, 1.667, 9.855], [3.075, 1.637, 14.842], [8.352, 6.4, 7.867], [6.032, 5.204, 6.751], [10.206, 9.215, 9.008], [9.478, 3.25, 20.937], [1.972, 10.11, 20.318], [9.862, 4.009, 14.103], [7.357, 5.9, 13.737], [9.046, 10.06, 11.253], [0.915, 6.422, 14.271], [3.415, 8.51, 20.767], [4.462, 6.532, 16.761], [7.882, 4.212, 18.865], [8.628, 8.589, 17.359], [10.057, 8.594, 22.582], [6.005, 3.632, 19.665], [2.003, 1.515, 22.243], [3.184, 1.474, 20.58], [3.568, 1.279, 17.116], [5.099, 5.584, 19.695], [7.873, 4.095, 14.392], [4.232, 3.292, 20.733], [8.79, 1.331, 20.732], [0.566, 0.028, 18.491], [0.338, 8.542, 18.428], [6.914, 4.666, 21.478], [6.019, 10.33, 19.661], [1.804, 5.881, 16.649], [9.869, 6.944, 20.696], [7.316, 7.657, 22.508], [6.04, 6.53, 21.556], [2.644, 3.052, 17.018], [9.983, 10.085, 20.442], [1.608, 3.466, 20.444], [2.084, 8.562, 22.397], [6.981, 1.826, 19.798], [7.905, 2.306, 15.605], [0.729, 6.836, 22.157], [1.826, 6.726, 20.458], [7.487, 9.376, 15.866], [3.862, 4.659, 17.048], [2.69, 4.929, 18.738], [1.995, 4.941, 22.466], [8.664, 3.034, 17.362], [10.539, 5.151, 18.97], [5.584, 7.78, 14.467], [10.518, 5.502, 15.756], [3.359, 8.941, 15.366], [8.823, 5.154, 20.698], [4.575, 1.219, 18.854], [1.178, 3.45, 18.455], [0.405, 1.496, 14.458], [1.229, 6.778, 18.498], [3.126, 5.087, 20.758], [0.615, 3.298, 22.138], [7.816, 9.245, 19.006], [8.485, 8.453, 21.103], [9.999, 1.333, 22.425], [5.45, 9.21, 15.955], [10.482, 3.565, 16.782], [9.604, 10.43, 17.08], [7.482, 10.247, 21.101], [1.819, 10.265, 14.816], [10.019, 5.124, 22.478], [8.339, 4.755, 16.192], [5.5, 8.302, 20.32], [7.525, 6.757, 20.097], [5.284, 9.292, 17.933], [4.045, 6.677, 21.818], [4.411, 10.434, 21.005], [3.839, 4.284, 14.956], [9.821, 1.894, 18.803], [5.387, 7.278, 18.474], [5.376, 3.658, 17.75], [1.988, 1.585, 18.888], [0.791, 10.183, 22.031], [3.265, 7.779, 18.893], [6.52, 7.803, 10.363], [6.998, 7.281, 17.347], [1.831, 3.496, 13.365], [3.134, 6.831, 14.782], [6.299, 1.425, 14.503], [10.207, 7.739, 13.246], [2.885, 3.872, 11.471], [1.262, 5.915, 12.523], [8.992, 0.224, 14.88], [8.066, 5.829, 17.685], [4.152, 2.8, 12.656], [10.226, 2.427, 12.108], [1.96, 0.097, 16.898]]}, "run_times": ["melt and quench of 2 cells with the learned potential PET-MAD, 64 runs (158 atoms): 2,385 to 8,023 s each on 4 vCPUs (AMD EPYC, Intel Xeon).", "r²SCAN relaxation in VASP, 128 runs (158 atoms): 841 to 3,343 s each on 16 vCPUs (AMD EPYC, Intel Xeon).", "HSE06 single point in VASP, 4 runs (158 atoms): 1,158 to 1,667 s each on 16 vCPUs (AMD EPYC, Intel Xeon)."]}